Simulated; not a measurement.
{"formula": "BaCu6As2", "space_group": "P4/mmm", "property": "surface energy and work function", "of": {"face": "(1 0 1)", "terminations": ["half a plane of As, with Cu at 0.17 Å beneath it as cut", "half a plane of As, with Cu at 0.53 Å beneath it as cut"]}, "method": {"name": "r²SCAN on a slab", "program": "dft", "known_error": "In our r²SCAN tests, work functions were 0.2 eV too low on average and up to 0.7 (37 faces of 16 crystals), and five elements' mean surface energies within 21% of measurement; compounds' are untested."}, "notes": ["The surface stress is rough: in our test on one face of a metal, it went from 0.8 to 1.9 N/m with the mesh and the thickness.", "The cut leaves half of one plane on each side, and a face that ends in a whole plane can have very different values.", "The cut breaks 24.7 Cu–Cu (2.50 to 2.94 Å), 9.9 Ba–As (3.44 Å) and 8.6 Cu–As (2.42 to 2.61 Å) bonds per nm², for the two new faces together.", "The slab's two sides differ, so its energy and stress are their means, and any pair of numbers is in the order of the terminations.", "The slab is bare and stoichiometric. A learned potential (PET-OMat) chose its cut and starting positions, from which r²SCAN relaxed it, with its middle held. A reconstruction may have been missed, and no other thickness was tried."], "caution": "Some of these results are doubtful; see the notes after them.", "structure": {"cell": {"a": 4.158, "c": 8.801}, "sites": [["Ba", "1a", 0, 0, 0], ["Cu", "1b", 0, 0, 0.5], ["Cu", "1d", 0.5, 0.5, 0.5], ["Cu", "4i", 0, 0.5, 0.3429], ["As", "2h", 0.5, 0.5, 0.2032]], "relaxed_in": "r²SCAN", "starting_structure": "a calculated one from the Materials Project", "slab": {"atoms": 54, "thickness_A": 11.3, "surface_cell": {"a": 8.32, "b": 9.73, "gamma": 90.0}}}, "values": {"mean_surface_energy_J_per_m2": 0.99, "work_function_eV": [4.76, 3.77], "mean_tensile_surface_stress_averaged_over_directions_N_per_m": 0.9, "outer_atoms_move_out_from_slab_middle_A": [{"As": 0.72}, {"As": 0.01}]}, "ground_state": {"method": "r²SCAN", "program": "dft", "energy_above_hull_meV_per_atom": 14, "magnetic_order": "none"}, "notes_on_the_results": {"notes": ["Relaxing forms new Cu–As bonds of 2.31 Å in place of severed ones.", "It moves As atoms by up to 2.7 Å, so the values are of a face that has rearranged, and may no longer end as it was cut.", "Another cut of this face gives 0.93 J/m², as the mean of its two sides."]}, "run_times": {"this_property": ["The learned potential PET-OMat, first guess at the structure, which DFT may not use (9 atoms): 8 s on 4 vCPUs (Intel Xeon).", "The learned potential PET-OMat, screening and relaxations of candidate slabs, 3 runs (at most 112 atoms): from 30 s (1 face) to 5.4 min (13 faces) on 16 vCPUs (AMD EPYC), summing to 8.0 min.", "r²SCAN relaxation in a fixed cell, 4 runs (cell with vacuum): from 29 s (27 atoms, 45 k-points, 5 steps) to 2.6 min (54 atoms, 20 k-points, 5 steps) on 16 vCPUs (AMD EPYC), summing to 4.8 min.", "r²SCAN single point, 7 runs: from 18 s (9 atoms, 1,456 k-points) to 2.5 min (54 atoms, 42 k-points, cell with vacuum) on 16 vCPUs (AMD EPYC), summing to 7.2 min.", "r²SCAN single point (9 atoms, 1,404 k-points): 92 s on 4 vCPUs (AMD EPYC).", "Together these used 5.4 vCPU-hours.", "These runs were for 4 cuts of its faces together."]}}